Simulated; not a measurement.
{"formula": "YBiO3", "space_group": "R3c", "property": "relaxed structure and formation energy", "method": {"name": "r²SCAN", "program": "our DFT code", "known_error": "On oxides and halides in our tests, it missed measured formation enthalpies by 0.07 eV per atom and volumes by 1% on average. Its competing phases and elements may have used any of our builds. Put on one zero, their energies agreed within 0.13 meV per atom in nine of ten, but about one magnetic run in fifty ended in another state."}, "notes": ["A learned potential took the relaxation's first steps, and DFT finished it. No distortion of lower symmetry was looked for, except any that an order of spins or orbitals brings, so the crystal may be unstable against one.", "The values with spin–orbit coupling rest on a further run, with no atom moved. All the others leave it out. In our tests on four compounds of Pb, formation energies lay 0.12 eV per atom below measured enthalpies on average without the coupling, and 0.03 below with it.", "The hull is built from a list of measured and predicted phases of these elements, in the same method. Most of those were relaxed by a learned potential and then loosely by DFT, which in a few left the potential's cell as it was.", "In our tests the cohesive energies of 22 transition metals missed by 0.4 eV per atom on average, and a compound carries its elements' errors in proportion.", "Without spin–orbit coupling, which lowers free atoms of Tl, Pb, Bi and Po, the cohesive energy is too high.", "The formation energy is relative to hcp Y (ferromagnetic in r²SCAN, unlike the real metal; the moments lower that metal by about 40 meV per Y atom), rhombohedral Bi and O₂ molecules.", "The relaxed crystal is itself among the listed phases, one from the Materials Project.", "With spin–orbit coupling a gap in r²SCAN is usually too narrow, so it needn't be nearer the real one than the gap without."], "structure": {"cell": {"a": 6.055, "c": 15.025}, "sites": [["Y", "6a", 0, 0, 0], ["Bi", "6a", 0, 0, 0.2119], ["O", "18b", 0.0464, 0.2907, 0.1118]], "relaxed_in": "r²SCAN", "before_relaxation": {"source": "a calculated one from the Materials Project", "space_group": "R3c", "cell": {"a": 6.027, "c": 15.271}, "sites": [["Y", "6a", 0, 0, 0], ["Bi", "6a", 0, 0, 0.2137], ["O", "18b", 0.0313, 0.2943, 0.1084]]}}, "values": {"formation_energy_eV_per_atom": -2.533, "energy_above_hull_meV_per_atom": 65, "cohesive_energy_eV_per_atom": 5.52, "band_gap_eV": 3.59, "gap_is_direct": false, "least_direct_gap_eV": 3.83, "density_g_per_cm3": 7.23, "volume_Å3_per_atom": 15.9, "magnetic_order": "none", "formation_energy_with_spin_orbit_eV_per_atom": -2.444, "band_gap_with_spin_orbit_eV": 3.13, "least_direct_gap_with_spin_orbit_eV": 3.3, "dimensions_of_bonding": 3, "is_polar": true, "nearest_neighbours_Å": {"Bi–O": 2.22, "Y–O": 2.22}, "neighbours": {"Y": "6 O (3 at 2.22 and 3 at 2.35 Å) [YO₆ octahedron, angles 74 to 107°]", "Bi": "6 O (3 at 2.22 and 3 at 2.64 Å)", "O": "2 Y at 2.22 and 2.35 Å and 2 Bi at 2.22 and 2.64 Å"}, "shortest_distances_of_other_pairs_Å": {"Y–Bi": 3.18}, "lowest_mixture_of_other_formulas": [{"formula": "Y3Bi5O12", "space_group": "I-43m", "share_of_atoms": 0.8, "formation_energy_eV_per_atom": -2.28, "structure_is_by_analogy": true}, {"formula": "Y2O3", "space_group": "Ia-3", "share_of_atoms": 0.2, "formation_energy_eV_per_atom": -3.871, "structure_is_from": "the Materials Project"}], "energy_above_that_mixture_meV_per_atom": 65}, "measured": ["Measured on YBiO3 (defective fluorite-type cubic, Fm-3m): smallest direct gap 3.6 eV (film, spectroscopic ellipsometry and optical transmission)."], "repeats": [{"of": "relaxation and ground state", "report": ["VASP relaxed YBiO₃ again in r²SCAN, from our DFT code's structure but with its own starting spins, with VASP's own PAW files and energies of the elements. Our DFT code's values are in brackets.", "It has space group R3c, with a = 6.050 Å (6.055 Å), c = 15.030 Å (15.025 Å), and no atom shifted by more than 0.007 Å within the cell.", "Formation energy: −2.535 eV per atom (−2.533).", "Volume: 15.88 Å³ per atom (15.90).", "Gap: 3.57 eV (3.59)."], "run_times": {"this_calculation": ["The learned potential PET-OMat, finite-difference Hessian to precondition DFT's relaxation (10 atoms): 8 s on 4 vCPUs (Intel Xeon)."]}}], "notes_on_the_results": {"notes": ["Through its 6 O, Y shares a face with 1 Bi, edges with 3 Bi, and corners with 6 Y (Y–O–Y 141°) and 3 Bi. Through its 6 O, Bi shares a face with 1 Y, edges with 3 Y, and corners with 3 Y and 6 Bi (Bi–O–Bi 124°).", "Another structure of this formula, one built by analogy in space group C2/c, lies 14 meV per atom below the crystal. That structure has a formation energy of −2.547 eV per atom and 16.4 Å³ per atom, and is listed with 20 atoms in its primitive cell. On its own mesh of k-points, that structure's gap is 3.5 eV in r²SCAN.", "No moments survive from a start with parallel spins.", "The band gap is indirect, from the zone-boundary point k = (0, 0, 1.5) to the zone-boundary point k = (0, 0.5, 1). The least direct gap lies at a point near k = (0.07, 0.47, 1). Here k is in the reciprocal axes of the conventional cell.", "Without spin–orbit coupling, a wide gap in r²SCAN of an oxide of Bi is typically within about 10% of the measured edge of absorption."]}, "run_times": {"relaxation_and_ground_state": ["The learned potential PET-MAD, first guess at the structure, which DFT may not use (10 atoms): 13 s on 4 vCPUs (AMD EPYC).", "Our DFT code, r²SCAN single point, 3 runs (10 atoms): from 6 s (4×4×4 k-mesh, spin-polarised) to 12 s (6×6×6 k-mesh) on 4 vCPUs, summing to 28 s.", "Our DFT code, r²SCAN relaxation (10 atoms, 4×4×4 k-mesh, 10 steps): 11 s on 4 vCPUs (AMD EPYC).", "Our DFT code, r²SCAN single point with band energies, 3 runs (10 atoms, 4×4×4 k-mesh): from 5 s (bands at 26 k-points) to 10 s (bands at 60 k-points) on 4 vCPUs, summing to 24 s.", "Our DFT code, r²SCAN+SOC single point with band energies (10 atoms, 50 k-points, bands at 11 k-points): 16 s on 4 vCPUs (AMD EPYC 9R45).", "Our DFT code, r²SCAN+SOC single point with band energies (10 atoms, 50 k-points, with a search for the band edges over many further k-points): 9 s on 16 vCPUs (AMD EPYC).", "Together these used 8.5 vCPU-minutes."]}}